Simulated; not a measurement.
{"formula": "BaCuIn3", "space_group": "I4mm", "property": "orbital make-up of the electronic states", "method": {"name": "r²SCAN, with Löwdin's projections of the states", "program": "our DFT code", "known_error": "In our tests on 61 crystals, our DFT code and VASP agreed within 0.05 eV on a centre and 1 point on a share nine times in ten, but another choice of orbitals often changes a share by 10 to 60% of itself, and typically moves a centre by 0.1 eV, or by 0.3 for an early metal's d and 0.7 for a metal's p."}, "notes": ["Our DFT code projects the states on free atoms' orbitals, made orthogonal by Löwdin's method, and our own script averages over energy, so counts and shares are approximate.", "A shell's centre is the mean energy of the middle 80% of its filled states, over all its element's atoms, and its marks are the means around their 10% and 90% points. Its count includes its share of the bonds, so a formally empty shell has one too.", "Energies are from the Fermi level, and states are counted down to −12 eV, or −17 for Ba 5p, In 5s and In 5p. A shell may have gaps between its marks, so its centre is a mean and needn't be a level. Weight in a distant band can pull a mark far out, and the centre too.", "Densities of states are of both spins, and are converged to about 5%, except beside narrow peaks and in dips. Those at the Fermi level are averaged over about 0.1 eV, so beside a steep edge they take in its tail.", "The rest of the states lies in shells that aren't named, such as most elements' outer s, or in no orbital, as between the atoms. Most metals' empty p shells aren't projected on, so their neighbours' counts and shares take in part of that weight.", "The empty d shell of Ba is projected on for the shares, and not for the counts.", "The d shell of Ba is wide enough to take in part of the neighbours' states, so its weight at the Fermi level can be too high.", "These states are calculated without spin–orbit coupling, which would split Ba 5p and In 5p."], "structure": {"cell": {"a": 4.729, "c": 11.813}, "sites": [["Ba", "2a", 0, 0, 0], ["Cu", "2a", 0, 0, 0.375], ["In", "2a", 0, 0, 0.6002], ["In", "4b", 0, 0.5, 0.262]], "relaxed_in": "r²SCAN", "starting_structure": "a calculated one, made by putting other elements into a structure from the Materials Project or the Crystallography Open Database and relaxing it with the learned potential PET-OMat"}, "values": {"filled_shells": {"Ba 5p": {"electrons_per_atom": 5.9, "centre_eV": -13.62, "lower_mark_eV": -13.8, "upper_mark_eV": -13.0}, "Cu 3d": {"electrons_per_atom": 9.8, "centre_eV": -2.89, "lower_mark_eV": -3.3, "upper_mark_eV": -2.4}, "In 5s": {"electrons_per_atom": 1.3, "centre_eV": -5.23, "lower_mark_eV": -8.0, "upper_mark_eV": -1.6}, "In 5p": {"electrons_per_atom": 2.3, "centre_eV": -2.46, "lower_mark_eV": -7.2, "upper_mark_eV": -0.4}}, "states_at_the_fermi_level_per_eV_per_atom": 0.4, "mean_states_per_eV_per_atom_in_ranges_from_the_fermi_level": {"−1.5 to 0 eV": 0.54, "−0.3 to 0 eV": 0.44, "0 to 0.3 eV": 0.38, "0 to 1.5 eV": 0.3}, "shares_at_the_fermi_level_percent": {"In 5p": 56, "Ba 5d": 25, "In 5s": 9, "Cu 3d": 5, "the rest": 6}, "states_at_the_fermi_level_per_eV_per_atom_of_its_element": {"Ba 5d": 0.49, "Cu 3d": 0.093, "In 5s": 0.058, "In 5p": 0.37}}, "ground_state": {"method": "r²SCAN", "program": "our DFT code", "energy_above_hull_meV_per_atom": 36, "magnetic_order": "none"}, "notes_on_the_results": {"notes": ["Within 1.5 eV of the Fermi level the density of states, per eV and atom and averaged over about 0.1 eV, is highest (0.78) at −0.95 eV. It stays above half of that from −1.28 to +0.18 eV. Within 1.5 eV of the Fermi level it is lowest (0.16) at +1.35 eV."]}, "run_times": {"this_property": ["Our DFT code, r²SCAN single point with density of states, 2 runs (5 atoms, 8×8×8 k-mesh, 15×15×15 k-mesh for the density of states): 57 to 79 s each on 4 vCPUs (AMD EPYC).", "Of these, the runs added for the analysis of the shells (methods run: r²SCAN) used 5.3 vCPU-minutes.", "Of these, the runs added for the analysis of the Fermi level (methods run: r²SCAN) used 3.8 vCPU-minutes.", "A calculation may also rest on runs that weren't added for it."]}}